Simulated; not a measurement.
{"formula": "MnNb2O6", "space_group": "Pbcn", "property": "the electronic and static permittivities, Born charges and optical vibrations at Γ", "method": {"name": "the dielectric response, starting from the crystal as relaxed in revPBE+D3", "program": "our DFT code", "run_in": "revPBE+D3", "as_run": ["Our DFT code calculated the response to a field and the vibrations at Γ by perturbation theory in revPBE+D3, for the relaxed crystal, in its magnetic order."], "by_quantity": ["birefringence: revPBE+D3, of the electrons alone, at long wavelengths; in size", "refractive index: revPBE+D3, of the electrons alone, at long wavelengths"], "in_general": "Perturbation theory gives the electronic permittivity and, except in most magnets, the Born charges. Where it can't take the ground state's functional, another stands in. Harmonic vibrations give the ions' part. Against measurements, r²SCAN's electronic permittivity was typically 5% off (HSE06's 2%), at worst 31% high or 66% low, and the top frequency 3%. Across 120 crystals, r²SCAN's static permittivity was typically 4% off below 20, and 21% above. Our DFT code gives the electrons' response and force constants. A repeat uses VASP. Our own scripts take slopes where runs give only forces or Berry phases, impose symmetry and sum rules, find the modes, and apply Gonze and Lee's formulas."}, "notes": ["Our DFT code calculated the response to a field and the vibrations at Γ by perturbation theory in revPBE+D3, for the relaxed crystal, in its magnetic order."], "caution": "Some of these results are doubtful; see the notes after them.", "structure": {"cell": {"a": 14.372, "b": 5.78, "c": 5.073}, "sites": [["Mn", "4c", 0, 0.1744, 0.25], ["Nb", "8d", 0.1616, 0.3188, 0.7548], ["O", "8d", 0.0813, 0.1164, 0.908], ["O", "8d", 0.0965, 0.3979, 0.4346], ["O", "8d", 0.2447, 0.3746, 0.0839]], "relaxed_in": "revPBE+D3", "starting_structure": "a measured one from the Crystallography Open Database"}, "values": {"electronic_permittivity": 7.0, "static_permittivity": 27.6, "refractive_index": 2.645, "birefringence": 0.157, "lowest_optical_vibration_at_Γ_in_cm⁻¹": 65, "highest_vibration_at_Γ_without_the_longitudinal_shift_in_cm⁻¹": 801, "highest_vibration_at_Γ_with_the_longitudinal_shift_in_cm⁻¹": 808}, "notes_on_the_results": {"notes": ["Electronic permittivity ε∞, with the ions held: 7.35 along a, 6.52 along b and 7.12 along c, with a mean of 7.00. Well below the gap and above the vibrations, the mean gives a refractive index of 2.645, and the birefringence is 0.157.", "Born charges in e, as means over directions: Mn +2.82 (principal values +2.62, +2.64 and +3.20), Nb +6.31 (principal values +5.17, +6.45 and +7.33), O1 −2.21 (principal values −3.97, −1.56 and −1.11), O2 −2.54 (principal values −4.26, −2.25 and −1.11), O3 −2.97 (principal values −5.41, −2.53 and −0.98).", "Static permittivity, with the ions free and the cell held: 23.3 along a, 23.2 along b and 36.2 along c, with a mean of 27.6. Of the 20.6 that the ions add to the mean, 3.37 comes from the vibration at 212 cm⁻¹ (kinetic energy 71% O and 27% Nb), 2.77 from that at 227 cm⁻¹ (51% O, 27% Mn and 22% Nb) and 2.29 from that at 241 cm⁻¹ (49% O and 47% Nb). The lowest vibration that adds 0.1 or more is at 123 cm⁻¹ (70% Nb and 26% Mn), and adds 0.29. The polar vibrations' mean frequency, weighted by what each adds and taken over inverse squares, is 227 cm⁻¹.", "Optical vibrations at Γ, without the longitudinal shift, run from 65 to 801 cm⁻¹, and number 105. The lowest one's kinetic energy is 71% Nb and 28% O, and the highest one's 82% O and 18% Nb. With the field that a long polar wave brings, the highest frequency in any direction is 808 cm⁻¹."], "on_the_method": {"caveats": ["D3's coefficients change steeply with this crystal's size, which may have given it a false cell, energy, modulus or magnetic order."]}}, "run_times": {"this_calculation": ["Our DFT code, revPBE+D3 DFPT Γ-point phonons, permittivity and Born charges with their ground state (36 atoms, 40 k-points, 320-point k-mesh for the field's response in a reduced basis, spin-polarised): 88 min on 16 vCPUs (Intel Xeon)."]}}